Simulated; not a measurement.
{"material": "amorphous Si₈₉H₁₁ at 2.263 g/cm³", "nominal_atomic_percent": {"H": 11.0, "Si": 89.0}, "how_its_cells_were_made": "Learned potentials (NEPs) cooled 6 melts of about 109 atoms (starting temperature 2000 to 2200 K) at 4.6 to 300 K/ps, at the stated density. Of several coolings of each, the amorphous one of lowest energy was annealed by the learned potential PET-MAD. The amorphous ones were 4 from NEP89 and 2 from the NEP fitted to PBEsol. VASP, in r²SCAN+rVV10 without spin, then relaxed each glass's atoms at 0 K. Springs hindered gas molecules from forming while it was hot. The density is an input. So fast a quench leaves far more dangling bonds than a real film has, and the composition may really crystallise or unmix.", "cell": "Number 4 of 6. One cell's values scatter about the glass's.", "atoms_in_the_cell": {"H": 12, "Si": 97}, "structure": {"method": "A learned potential's quench, last relaxed in r²SCAN+rVV10 by our DFT code.", "cubic_cell_side_angstrom": 12.616, "positions_angstrom": {"H": [[2.42, 9.99, 8.14], [5.61, 11.16, 8.74], [11.11, 6.7, 7.62], [4.82, 8.91, 8.79], [5.28, 8.23, 12.61], [12.01, 7.18, 4.08], [2.02, 10.94, 9.86], [5.81, 10.09, 10.54], [6.64, 12.52, 7.49], [3.26, 7.9, 7.24], [1.33, 8.46, 5.54], [12.56, 7.71, 2.43]], "Si": [[3.5, 2.69, 1.84], [1.5, 8.52, 12.52], [12.21, 0.31, 0.5], [9.2, 9.44, 10.0], [5.38, 1.99, 5.76], [0.44, 0.78, 6.83], [10.43, 3.02, 11.21], [7.8, 6.4, 10.96], [11.64, 1.47, 5.16], [10.79, 11.25, 12.31], [0.73, 11.53, 2.11], [5.44, 3.93, 9.88], [5.88, 11.16, 11.56], [5.87, 8.74, 1.28], [11.25, 6.11, 4.77], [7.81, 8.93, 8.24], [3.06, 6.46, 7.59], [5.99, 5.21, 11.73], [7.25, 0.37, 11.19], [7.21, 6.73, 8.75], [9.19, 12.38, 6.33], [1.52, 11.68, 5.7], [7.65, 11.54, 4.76], [8.77, 1.7, 2.1], [5.83, 1.11, 7.86], [5.24, 5.59, 8.06], [3.96, 6.04, 12.59], [9.96, 4.89, 3.25], [2.98, 11.13, 7.37], [2.45, 10.36, 0.94], [9.62, 3.63, 7.56], [2.94, 7.45, 11.01], [11.88, 10.17, 3.53], [1.82, 3.74, 9.42], [12.29, 9.63, 11.4], [6.45, 7.63, 4.69], [3.48, 3.04, 10.84], [9.92, 5.27, 11.02], [11.53, 9.79, 7.35], [11.65, 6.33, 12.18], [2.86, 6.84, 3.76], [5.3, 3.96, 2.51], [6.45, 3.64, 4.51], [4.47, 12.03, 3.01], [2.25, 12.48, 3.65], [4.27, 8.65, 4.49], [12.43, 2.76, 9.99], [9.23, 11.72, 10.59], [9.92, 7.38, 0.86], [6.92, 3.93, 0.8], [2.67, 4.1, 0.15], [9.29, 10.77, 1.42], [1.67, 6.1, 9.47], [4.51, 6.1, 2.25], [9.84, 0.1, 8.62], [3.05, 0.78, 10.75], [0.63, 11.35, 10.16], [0.17, 3.05, 4.0], [10.73, 2.14, 0.82], [3.59, 0.5, 8.47], [8.39, 5.52, 7.17], [11.81, 6.35, 9.73], [11.71, 3.84, 2.1], [10.08, 6.92, 6.54], [0.39, 9.63, 5.5], [2.27, 2.18, 3.73], [9.41, 9.12, 6.57], [1.23, 7.16, 1.91], [9.51, 2.07, 5.83], [8.65, 3.12, 3.97], [3.84, 11.91, 12.36], [4.67, 10.36, 6.07], [2.47, 5.32, 5.61], [10.82, 12.02, 4.57], [0.6, 5.12, 0.84], [5.49, 12.31, 5.0], [8.28, 9.21, 4.55], [11.36, 8.66, 9.45], [9.06, 12.32, 3.09], [8.51, 8.38, 11.9], [6.42, 5.53, 5.93], [0.21, 4.66, 5.77], [4.2, 9.81, 2.45], [4.78, 0.84, 1.23], [2.17, 2.19, 7.59], [9.94, 8.97, 2.73], [11.86, 4.16, 8.0], [0.73, 0.84, 11.09], [7.38, 10.11, 0.37], [9.21, 2.24, 9.34], [11.99, 11.91, 8.26], [8.44, 5.67, 1.66], [6.65, 6.97, 2.5], [5.72, 9.85, 8.05], [3.24, 3.02, 5.67], [6.91, 2.1, 9.62], [6.98, 1.57, 0.6]]}}, "density": {"method": "It's an input.", "g_per_cm3": 2.26}, "pressure": {"method": "The static pressure at that density, in r²SCAN+rVV10 by our DFT code.", "known_error": "It was within 1.5 GPa of VASP's in 19 films. It depends on the quench, and isn't a prediction of a deposited film's stress.", "gpa": 1.8}, "thermal_conductivity": {"method": "Calculated by the harmonic theory of Allen and Feldman, in r²SCAN+rVV10 without spin, by our plane-wave PAW DFT code. That relaxed the cell's atoms again at its volume, to 0.003 eV/Å, and found its force constants by perturbation theory, at 500 eV and the k-point (¼, ¼, ¼). They were interpolated to 4×4×4 wavevectors. The long-ranged forces of the Born charges are left out in this cell, where the filled and empty levels at that k-point, which may be a defect's, lie within 0.5 eV, and the levels there are smeared by 0.05 eV. A mode's diffusivity sums its couplings to the others by the heat flux, and we gave that sum's delta function a Gaussian's standard deviation of 1.1 meV, which is four spacings of the lower half of the modes. The modes have Bose–Einstein statistics, and the structure is frozen at every temperature. Anharmonicity, the long free paths of sound waves, any electrons' heat and a film's interfaces are left out.", "known_error": "It failed its check, and can read far too low. For 17 films of silicon nitride, silicon and carbon at room temperature, it gave a median 0.7 of the measured value, and 0.4 to 1.0 for eight in ten. It told them apart no better than one constant does. Hydrogenated silicon came out at a third of the measured value, and a bulk diamond-like carbon at under a tenth. Three carbon films read 0.8 to 1.5 at room temperature, and 0.4 to 0.9 at 100 K.", "cautions": ["Some of these results are doubtful; see the notes after them."], "at_300_k_w_per_m_k": 0.709, "along_x_y_and_z_at_300_k_w_per_m_k": [0.695, 0.668, 0.765], "by_temperature_w_per_m_k": {"100 K": 0.43, "150 K": 0.561, "200 K": 0.637, "250 K": 0.681, "300 K": 0.709, "400 K": 0.74, "500 K": 0.756, "600 K": 0.765}, "notes_on_the_results": {"cautions": ["In this cell, halving or doubling the Gaussian changes the value at 100 K by 14%."]}}, "run_times": ["r²SCAN+rVV10 relaxation, perturbation theory and Allen–Feldman sums in our DFT code (109 atoms): 1,542 s on 16 vCPUs (AMD EPYC)."]}